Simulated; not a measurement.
{"formula": "Ag7ZnF12", "space_group": "R-3", "property": "surface energy and work function", "of": {"face": "(2 3 -5 2)", "termination": "F, with F at 0.20 Å and Ag2F2 at 0.36 Å beneath it as cut"}, "method": {"name": "r²SCAN on a slab", "program": "dft"}, "notes": ["The cut breaks 6.3 Ag–F (2.18 to 2.43 Å) and 1.0 Zn–F (2.03 Å) bonds per nm², besides 1.0 Ag–F (2.64 Å) contacts, for the two new faces together.", "The slab is bare and stoichiometric. A learned potential (PET-OMat) chose its cut and starting positions, from which r²SCAN relaxed it.", "The remaining notes are on the crystal's structure and ground state.", "Without a U, r²SCAN can turn an insulating oxide or halide with moments into a metal.", "r²SCAN can give a metal moments that are too large, or that the real one lacks, and can choose the wrong order."], "caution": "Some of these results are doubtful; see the notes after them.", "structure": {"cell": {"a": 15.496, "c": 5.872}, "sites": [["Ag", "3a", 0, 0, 0], ["Ag", "18f", 0.0764, 0.246, 0.5065], ["Zn", "3b", 0, 0, 0.5], ["F", "18f", 0.0463, 0.603, 0.0212], ["F", "18f", 0.0461, 0.9235, 0.6989]], "relaxed_in": "r²SCAN", "starting_structure": "a calculated one from the Alexandria database", "slab": {"atoms": 100, "thickness_A": 10.6, "surface_cell": {"a": 11.89, "b": 16.57, "gamma": 76.5}}}, "values": {"surface_energy_J_per_m2": null, "work_function_eV": null}, "ground_state": {"method": "r²SCAN", "program": "dft", "energy_above_hull_meV_per_atom": 94, "magnetic_order": "ferromagnetic"}, "notes_on_the_results": {"notes": ["More than 3.5 Å below the face, neighbouring atoms move 1.2 Å against each other as the slab relaxes, so it may no longer be a piece of this crystal. So its figures are unreliable, and none is given as a value.", "The remaining notes are on the crystal's structure and ground state.", "The ground state's Fermi level lies about 0.6 eV below a gap of about 1.4 eV, with 3 holes between them for every 20 atoms."], "on_the_method": {"known_error": "None applies, since it gives no value."}}, "run_times": {"this_property": ["The learned potential PET-OMat, first guess at the structure, which DFT may not use (20 atoms): 9 s on 4 vCPUs (AMD EPYC).", "The learned potential PET-OMat, screening and relaxations of candidate slabs, 4 runs: from 2.3 min (at most 96 atoms, 1 face) to 11 min (at most 96 atoms, 12 faces) on 16 vCPUs (AMD EPYC), summing to 21 min.", "r²SCAN relaxation in a fixed cell, 5 runs (spin-polarised, cell with vacuum): from 2.4 min (40 atoms, 28 k-points, 7 steps) to 31 min (100 atoms, 12 k-points, 29 steps) on 16 vCPUs (AMD EPYC), summing to 60 min.", "r²SCAN single point, 9 runs (spin-polarised): from 1.8 min (20 atoms, 468 k-points) to 9.2 min (100 atoms, 20 k-points, cell with vacuum) on 16 vCPUs (AMD EPYC), summing to 40 min.", "Together these used 32 vCPU-hours.", "These runs were for 5 cuts of its faces together."]}}